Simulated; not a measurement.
{"formula": "RbNpCl4", "space_group": "C2/c", "property": "effective masses", "method": {"name": "r²SCAN+rVV10 without spin–orbit coupling or phonons, as the bare bands' conductivity masses, averaged over each edge's carriers at 300 K", "program": "The DFT code and BoltzTraP2 26.3.1", "known_error": "We have no test on magnets or on f bands, whose masses depend strongly on the functional."}, "notes": ["A carrier's mass is the harmonic mean over directions.", "The distance to the next band is the least at one k-point, among the states within 0.1 eV of the edge.", "A density-of-states mass is that of one band with both spins which would hold as many carriers.", "The moments are held in their order, which a real crystal may have lost at 300 K. Another order, even of nearly the same energy, can halve or double a heavy mass.", "Values are capped at 50 mₑ. A heavier mass is only rough, and the interpolation's noise can make it far too light.", "In reality an actinide's 5f bands are much changed by spin–orbit coupling and by correlation, which are left out, so the figures for any edge that is made of them are only a rough guide.", "Coordinates of k are in the reciprocal axes of the conventional cell.", "The remaining notes are on the crystal's structure and ground state.", "A partly filled 5f shell has several states in r²SCAN, and a calculation can end in one that is up to 0.1 eV per atom above the lowest, with another gap and another ranking of the magnetic orders.", "The ground state's moments on neptunium are the spins alone, without the orbital moments that spin–orbit coupling brings. The real moments on neptunium, and their order, may be quite different, or they may vanish.", "r²SCAN puts the filled 5f levels of neptunium too high and the empty ones too low, so the real gap may be much wider than r²SCAN's, as it was by 1.5 to 2 eV in our tests of three dioxides.", "The ground state's two gaps alone don't show whether spin–orbit coupling has inverted the bands.", "With spin–orbit coupling a gap in r²SCAN+rVV10 is usually too narrow, unless the bands are inverted, so it needn't be nearer the real one than the gap without.", "r²SCAN+rVV10 can choose the wrong magnetic order, or give one to a crystal that really has none."], "caution": "Some of these results are doubtful; see the notes after them.", "structure": {"cell": {"a": 8.117, "b": 13.63, "c": 6.933, "beta": 102.98}, "sites": [["Rb", "4e", 0, 0.144, 0.25], ["Np", "4e", 0, 0.4966, 0.25], ["Cl", "8f", 0.0882, 0.3421, 0.5285], ["Cl", "8f", 0.2228, 0.0521, 0.931]], "relaxed_in": "r²SCAN+rVV10", "starting_structure": "a calculated one from the Alexandria database"}, "values": {"electron_mass_mₑ": 0.54, "electron_masses_by_direction_mₑ": {"along c": 0.19, "normal to the bc plane": 8.7, "along b": 9.8}, "electron_density_of_states_mass_mₑ": 1.1, "effective_density_of_conduction_states_at_300_K_per_cm3": 2.9e+19, "conduction_bottom_at": "Γ", "distance_to_the_next_conduction_band_of_its_spin_eV": 0.77, "distance_to_the_conduction_bottom_of_the_other_spin_eV": 1.09, "hole_mass_mₑ": 0.93, "hole_masses_by_direction_mₑ": {"along c": 0.31, "along b": "over 50", "normal to the bc plane": "over 50"}, "hole_density_of_states_mass_mₑ": 4.0, "effective_density_of_valence_states_at_300_K_per_cm3": 2e+20, "valence_top_at": "zone-boundary point k = (0, 1, 0)", "distance_to_the_next_valence_band_of_its_spin_eV": 0.14, "distance_to_the_valence_top_of_the_other_spin_eV": 2.06}, "ground_state": {"method": "r²SCAN+rVV10", "program": "dft", "energy_above_hull_meV_per_atom": 110, "magnetic_order": "ferromagnetic", "kind_of_order_is_decided_in_this_method": false}, "notes_on_the_results": {"notes": ["Spin–orbit coupling, which is left out, takes much of r²SCAN+rVV10's gap, so the real masses may be far from these, and even several times lighter.", "The valence band comes within 0.02 eV of its top at Γ too.", "Holes, whose edge lies at the zone-boundary point k = (0, 1, 0): 0.31 mₑ along c, 550 along b and 600 normal to the bc plane, with a harmonic mean of 0.93. Their band comes within 0.02 eV of that edge at Γ, where the gap counts as direct. Their density-of-states mass, that of one band with both spins which would hold as many carriers as all their valleys do, is 3.99 mₑ. At the edge's own wavevector, the next band of its spin lies 0.24 eV lower. Among the states within 0.1 eV of the edge, that vertical distance falls to about 0.14 eV. The other spin's edge lies about 2.06 eV lower.", "The gap of these bands, 0.62 eV, is well under HSE06's, 1.53, so a light band's mass is probably too light.", "The remaining notes are on the crystal's structure and ground state.", "The magnetic order is undecided, since the lowest states are too close to rank with confidence."]}, "run_times": {"this_property": ["r²SCAN+rVV10 single point with band energies, 7 runs (12 atoms, 120 k-points, spin-polarised): from 1.7 min (bands at 1 k-point) to 3.6 min (bands at 227 k-points) on 16 vCPUs (Intel Xeon), summing to 18 min.", "BoltzTraP2, band interpolation and Boltzmann transport (12 atoms, 8 bands, 781 irreducible k-points): 31 s on 4 vCPUs (AMD EPYC).", "Together these used 4.8 vCPU-hours."]}}